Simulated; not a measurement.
{"formula": "ScZr2Ni3Al3", "space_group": "Amm2", "property": "Bader charges", "method": {"name": "r²SCAN, with Bader's analysis of the density", "program": "our DFT code", "known_error": "In our tests on over 100 crystals, our DFT code's and VASP's mean charges of an element differed by 0.01 e in the median, and by about 0.3 e at most, in perchlorates, where our DFT code's match a calculation with all the electrons."}, "notes": ["Sites are numbered by element in the order of the structure's list, and are given only where an element's atoms differ by 0.05 e or more.", "A Bader charge is not an oxidation state: in a salt it's usually smaller, and in an alloy it also counts how the atoms share the space.", "Our own script averages the atoms' charges, and gives any maximum of the density on a bond between two like atoms of a non-metal or metalloid to those atoms.", "Electrons between the atoms, as in an electride, count as an atom's unless the density has a maximum there."], "values": {"mean_charges_e": {"Sc": 1.54, "Zr": 1.48, "Ni": -2.38, "Al": 0.89}, "charges_of_unlike_sites_e": {"Ni1": -3.05, "Ni2": -2.05}, "mean_basin_volumes_Å3": {"Sc": 10.9, "Zr": 14.4, "Ni": 22.6, "Al": 11.6}}, "structure": {"cell": {"a": 3.445, "b": 11.946, "c": 6.904}, "sites": [["Sc", "2a", 0, 0, 0], ["Zr", "4d", 0, 0.2061, 0.3835], ["Ni", "2a", 0, 0, 0.5863], ["Ni", "4e", 0.5, 0.1687, 0.0916], ["Al", "2b", 0.5, 0, 0.3387], ["Al", "4e", 0.5, 0.1233, 0.714]], "relaxed_in": "r²SCAN", "starting_structure": "a calculated one from the Open Quantum Materials Database"}, "ground_state": {"method": "r²SCAN", "program": "our DFT code", "energy_above_hull_meV_per_atom": 0, "magnetic_order": "none"}, "run_times": {"this_property": ["Our DFT code, r²SCAN single point with Bader charges (9 atoms, 600 k-points): 51 s on 4 vCPUs (AMD EPYC)."]}}